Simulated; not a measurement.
{"formula": "HfMo5", "space_group": "Cmmm", "property": "orbital make-up of the electronic states", "method": {"name": "r²SCAN, with Löwdin's projections of the states", "program": "our DFT code", "known_error": "In our tests on 61 crystals, our DFT code and VASP agreed within 0.05 eV on a centre and 1 point on a share nine times in ten, but another choice of orbitals often changes a share by 10 to 60% of itself, and typically moves a centre by 0.1 eV, or by 0.3 for an early metal's d and 0.7 for a metal's p."}, "notes": ["Our DFT code projects the states on free atoms' orbitals, made orthogonal by Löwdin's method, and our own script averages over energy, so counts and shares are approximate.", "A shell's centre is the mean energy of the middle 80% of its filled states, over all its element's atoms, and its marks are the means around their 10% and 90% points. Its count includes its share of the bonds, so a formally empty shell has one too.", "Energies are from the Fermi level, and states are counted down to −17 eV. A shell may have gaps between its marks, so its centre is a mean and needn't be a level. Weight in a distant band can pull a mark far out, and the centre too.", "Densities of states are of both spins, and are converged to about 5%, except beside narrow peaks and in dips. Those at the Fermi level are averaged over about 0.1 eV, so beside a steep edge they take in its tail.", "The rest of the states lies in shells that aren't named, such as most elements' outer s, or in no orbital, as between the atoms. Most metals' empty p shells aren't projected on, so their neighbours' counts and shares take in part of that weight.", "These states are calculated without spin–orbit coupling, which would split Hf 5d."], "structure": {"cell": {"a": 4.547, "b": 13.513, "c": 3.192}, "sites": [["Hf", "2a", 0, 0, 0], ["Mo", "2c", 0.5, 0, 0.5], ["Mo", "4i", 0, 0.3328, 0], ["Mo", "4j", 0, 0.1731, 0.5]], "relaxed_in": "r²SCAN", "starting_structure": "a calculated one from the Alexandria database"}, "values": {"filled_shells": {"Hf 5d": {"electrons_per_atom": 3.1, "centre_eV": -2.08, "lower_mark_eV": -4.1, "upper_mark_eV": -0.5}, "Mo 4d": {"electrons_per_atom": 5.2, "centre_eV": -2.43, "lower_mark_eV": -4.2, "upper_mark_eV": -0.7}}, "states_at_the_fermi_level_per_eV_per_atom": 0.55, "mean_states_per_eV_per_atom_in_ranges_from_the_fermi_level": {"−1.5 to 0 eV": 1.06, "−0.3 to 0 eV": 0.6, "0 to 0.3 eV": 0.54, "0 to 1.5 eV": 0.68}, "shares_at_the_fermi_level_percent": {"Mo 4d": 72, "Hf 5d": 11, "the rest": 17}, "states_at_the_fermi_level_per_eV_per_atom_of_its_element": {"Hf 5d": 0.35, "Mo 4d": 0.48}}, "ground_state": {"method": "r²SCAN", "program": "our DFT code", "energy_above_hull_meV_per_atom": 53, "magnetic_order": "none"}, "notes_on_the_results": {"notes": ["Within 1.5 eV of the Fermi level the density of states, per eV and atom and averaged over about 0.1 eV, is highest (1.45) at −1.35 eV. Within 1.5 eV of the Fermi level it is lowest (0.47) at +0.75 eV."]}, "run_times": {"this_property": ["Our DFT code, r²SCAN single point with density of states (6 atoms, 704 k-points, 4,725-point k-mesh for the density of states): 25 s on 16 vCPUs (AMD EPYC)."]}}